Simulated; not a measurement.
{"formula": "Cd7ZnTe8", "space_group": "F-43m", "property": "a calculation that gave no result", "of": {"calculation": "a search for hops in a learned potential", "settings": {"ion": "Te", "by": "interstitial"}}, "method": {"name": "a search for hops in a learned potential, for the crystal as relaxed in r²SCAN+rVV10", "program": "UPET 0.3.1, and the DFT code"}, "notes": ["The remaining notes are on the crystal's structure and ground state.", "Without spin–orbit coupling, a narrow gap in r²SCAN+rVV10 of a compound of Sb, Te, Hg or Tl can be too wide as well as too narrow.", "With spin–orbit coupling a gap in r²SCAN+rVV10 is usually too narrow, so it needn't be nearer the real one than the gap without."], "caution": "Some of these results are doubtful; see the notes after them.", "structure": {"cell": {"a": 12.924}, "sites": [["Cd", "4a", 0, 0, 0], ["Cd", "24g", 0.0015, 0.25, 0.25], ["Zn", "4b", 0.5, 0.5, 0.5], ["Te", "16e", 0.3804, 0.3804, 0.3804], ["Te", "16e", 0.8749, 0.8749, 0.8749]], "relaxed_in": "r²SCAN+rVV10", "starting_structure": "an ordered model of a disordered alloy, made by putting other elements into a structure from the Materials Project or the Crystallography Open Database and relaxing it with the learned potential PET-OMat"}, "ground_state": {"method": "r²SCAN+rVV10", "program": "dft", "energy_above_hull_meV_per_atom": 7, "magnetic_order": "none"}, "notes_on_the_results": {"notes": ["No barrier is given for interstitial Te, since the learned potential PET-MAD lets the extra Te bond to another, as a neutral atom would and an ion wouldn't, so it may have missed the ion's own hops. So DFT had no sound path to calculate. The search ran in the learned potential PET-MAD, in a supercell of 64 atoms that repeats every 12.9 Å, with the crystal's lattice held. The interstitial and its saddles were then relaxed again in a cell of 256 atoms (22.4 Å), whose energies are given. The potential has no notion of charge. The interstitial can rest in several forms. Form A is a pair of Te atoms 2.79 Å apart that share one Te1 site. Form B, which is 0.30 eV higher, is a pair of Te atoms 2.71 Å apart that share one Te1 site. Form C, which is 0.42 eV higher, is a pair of Te atoms 2.79 Å apart that share one Te2 site. Form D, which is 0.45 eV higher, is a pair of Te atoms 2.78 Å apart that share one Te2 site. Energies are counted from the interstitial's lowest form. The interstitial's lowest hops are one from form A to form A, in which 3 atoms move together, by 1.55, 1.51 and 1.51 Å, with its saddle at 0.07 eV; one from form A to form A, of 1.99 Å along ⟨110⟩, at 0.29 eV; one from form A to form A, in which 3 atoms move together, by 2.01, 1.47 and 1.47 Å, at 0.35 eV; one from form A to form B, of 1.87 Å, at 0.38 eV; one from form B to form B, in which 3 atoms move together, by 2.27, 1.57 and 1.57 Å, at 0.38 eV. Of 40 candidate hops, 9 were followed to a saddle, and 3 of those proved to be several hops in a row. As the potential relaxes them, without DFT, the hops that it followed to a saddle cross the crystal in all three directions at 0.35 eV. That figure doesn't count as a value. Every barrier, place, length and energy here, but the perfect crystal's, comes from structures that the learned potential relaxed and DFT didn't. In the supercell the potential has 0.36 eV for the saddle that limits its own easiest path, and on the same structures, with no atom moved, a second potential, PET-OMat, has 0.28 eV.", "In hindsight, the atoms don't move in step in the hop whose moves are 2.27, 1.57 and 1.57 Å, though they're said to move together. At the top of its path, at least one of them has under a third of the fastest one's pace, for the length of its move.", "The remaining notes are on the crystal's structure and ground state.", "The ground state's band edges weren't searched for again with spin–orbit coupling, so its gap with that may be too wide."]}, "run_times": {"this_calculation": ["The learned potential PET-MAD, relaxations and nudged elastic bands for an interstitial's hops (65 atoms, at least 9 paths, minima and saddles relaxed again with 257 atoms): 11 min on 16 vCPUs (Intel Xeon)."]}}